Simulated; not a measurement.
{"formula": "C16H6O10V2", "space_group": "I4_122", "property": "band gap", "method": {"name": "HSE06, without phonons or spin–orbit coupling", "program": "dft", "known_error": "In our tests on seven magnetic oxides of Ti or V, HSE06's gap was 0.9 to 2.2 eV wider than the measured one."}, "notes": ["The least direct gap is taken within one spin.", "HSE06 can hold up moments and open a false gap in a compound that is really a metal, as many with one d electron or a mixed valence are.", "Coordinates of k are in the reciprocal axes of the conventional cell.", "The remaining notes are on the crystal's structure and ground state.", "r²SCAN+rVV10 can choose the wrong magnetic order, or give one to a crystal that really has none."], "caution": "The crystal's structure or ground state is in some doubt; see the notes after the results.", "values": {"band_gap_eV": 2.11, "gap_type": "indirect, but nearly direct", "valence_top_at": "zone-boundary point k = (1, 0, 0)", "conduction_bottom_at": "Γ", "least_direct_gap_eV": 2.12, "least_direct_gap_at": "Γ", "sizes_of_the_largest_moments_within_atomic_spheres_μB": {"V": 0.78}}, "structure": {"cell": {"a": 15.008, "c": 11.866}, "sites": [["V", "8e", 0.1983, 0.8017, 0], ["H", "8c", 0, 0, 0.1098], ["H", "16g", 0.0707, 0.6245, 0.8288], ["C", "8c", 0, 0, 0.201], ["C", "8c", 0, 0, 0.4381], ["C", "16g", 0.0402, 0.5689, 0.8721], ["C", "16g", 0.0422, 0.5677, 0.9893], ["C", "16g", 0.0924, 0.6391, 0.0481], ["O", "8f", 0.7594, 0.25, 0.125], ["O", "16g", 0.1044, 0.711, -0.0062], ["O", "16g", 0.12, 0.6232, 0.146]], "relaxed_in": "r²SCAN+rVV10", "starting_structure": "a measured one from the Crystallography Open Database"}, "ground_state": {"method": "r²SCAN+rVV10", "program": "dft", "energy_above_hull_meV_per_atom": 181, "band_gap_eV": 0.13, "magnetic_order": "ferromagnetic", "kind_of_order_is_decided_in_this_method": false}, "notes_on_the_results": {"notes": ["Both edges belong to the majority spin.", "The remaining notes are on the crystal's structure and ground state.", "The magnetic order is undecided, since the lowest states are too close to rank with confidence."]}, "run_times": {"this_property": ["HSE06 single point with band energies, 2 runs (68 atoms, 2×2×2 k-mesh, spin-polarised): 71 s (bands at 1 k-point) and 1.9 min (bands at 3 k-points) on 32 vCPUs (AMD EPYC)."]}}